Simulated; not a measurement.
{"formula": "La3MgFe8", "space_group": "R3m", "property": "magnetic ground state among collinear orders", "method": {"name": "r²SCAN", "program": "dft", "known_error": "On metals of V to Ni other than oxides and halides in our tests, it told rightly whether a magnet has a net moment or is an antiferromagnet in 82 of 96, made strong magnets' net moments 14% too large on average, and gave moments to 13 of 22 that have no magnetic order. Its competing phases and elements may have used any of our builds. Put on one zero, their energies agreed within 0.13 meV per atom in nine of ten, but about one magnetic run in fifty ended in another state."}, "notes": ["The moments are spins alone, and a site's is that within a sphere whose radius is about 0.4 of its atom's shortest bond.", "A label such as La1 counts that element's sites, in the structure's order.", "Moments that are too large can reverse the polarisation's sign, as they do in iron.", "r²SCAN puts the magnetic metals Cr, Fe and Co too low in energy beside many of their compounds, so one that has been made can seem unstable, most of all where that element is among its competing phases.", "In our tests r²SCAN made most magnetic metals' net moments too large, a few by over half. A weak moment can be several times too large, and even a large one may not be real."], "caution": "Some of these results are doubtful; see the notes after them.", "structure": {"cell": {"a": 5.247, "c": 25.749}, "sites": [["La", "3a", 0, 0, 0], ["La", "3a", 0, 0, 0.1279], ["La", "3a", 0, 0, 0.5064], ["Mg", "3a", 0, 0, 0.6297], ["Fe", "3a", 0, 0, 0.316], ["Fe", "3a", 0, 0, 0.8158], ["Fe", "9b", 0.1686, 0.8314, 0.397], ["Fe", "9b", 0.1675, 0.8325, 0.9023]], "relaxed_in": "r²SCAN", "starting_structure": "a guess, made by putting other elements into a known structure and scaling its cell"}, "values": {"magnetic_order": "ferromagnetic", "kind_of_order_is_decided_in_this_method": true, "net_moment_μB_per_formula_unit": 17.13, "magnetisation_T": 0.98, "site_moments_μB": {"La1": -0.35, "La2": -0.49, "La3": -0.42, "Mg": -0.18, "Fe1": 2.64, "Fe2": 2.65, "Fe3": 2.64, "Fe4": 2.66}, "spin_polarisation_at_fermi_level_percent": -57, "list_of_orders": [{"order": "parallel spins", "energy_meV_per_magnetic_atom": 0}, {"order": "spins opposed in all of the Fe1–Fe4 pairs at 2.56 Å, none of the Fe1–Fe3 pairs at 2.59 Å, none of the Fe2–Fe3 pairs at 2.66 Å and none of the Fe2–Fe4 pairs at 2.70 Å", "energy_meV_per_magnetic_atom": 34}, {"order": "spins opposed in none of the Fe1–Fe4 pairs at 2.56 Å, all of the Fe1–Fe3 pairs at 2.59 Å, none of the Fe2–Fe3 pairs at 2.66 Å and none of the Fe2–Fe4 pairs at 2.70 Å", "energy_meV_per_magnetic_atom": 37}]}, "ground_state": {"method": "r²SCAN", "program": "dft", "energy_above_hull_meV_per_atom": 229}, "notes_on_the_results": {"notes": ["By their coarse meshes of k-points, the list's energies can be several meV off.", "The polarisation is averaged over about 0.1 eV, and is negative since it favours the minority spin.", "The opposed moments on La are too small to count in the order's name, and over 0.5 μB they would make it ferrimagnetic.", "This is the lowest state found from 20 collinear starts. The list's distances and energies, per Fe, are from rougher runs with fewer k-points, on the structure relaxed from parallel spins. With the two compared states relaxed and with the full k-points, the best other state of short period (spins opposed in all of the Fe1–Fe4 pairs at 2.56 Å, none of Fe1–Fe3 at 2.59 Å, all of Fe2–Fe3 at 2.66 Å and none of Fe2–Fe4 at 2.70 Å) lies 38 meV per Fe higher. An order that turns over less often, as with two layers up and two down, or unevenly, as with one spin in four, lies closer to parallel spins, at +14.7 meV per Fe with the full k-points, but isn't counted as the best other state. The list leaves out further states, from +47 up.", "The best other state, which lay at +93 meV per Fe in the rougher runs, has relaxed into a structure that differs from the ground state's by a strain of up to 3.3% and shifts of up to 0.25 Å. A start with parallel spins that is relaxed from there reaches no clearly lower form."]}}